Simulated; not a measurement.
{"formula": "Fe2CoGa", "space_group": "F-43m", "property": "a structure, formation energy and energy above competing phases from up to four learned potentials", "method": {"name": "a look by learned potentials, starting from the crystal as relaxed in r²SCAN", "program": "UPET 0.3.1; MACE 0.3.16; ASE 3.30", "run_in": "the learned potential PET-OMATPES", "as_run": ["Learned potentials relaxed the crystal again, with its symmetry kept, so the structure and all values here come from their relaxations and not from DFT's. They give no moments and no gap. This is PET-OMATPES's structure."], "in_general": "Up to four learned potentials, and not DFT, relax the crystal, its elements and its likeliest competing phases: PET-MAD 1.6 and PET-OMATPES, which learned r²SCAN, and PET-OMat and MACE-MPA-0, which learned PBE. The first that suits it gives the values. None has dispersion or tells magnetic orders apart. For nine in ten dense, nonmagnetic crystals, volume was within 1% of r²SCAN's, and energy above competing phases within 25 meV per atom. ASE relaxes each structure, and our own scripts compare their energies. A gas is taken as a solid, with a fixed correction to r²SCAN's gas in the potentials that learned that functional."}, "notes": ["potential | learned from | space group | volume (Å³ per atom) | formation energy (eV per atom) | height above the lowest mixture (meV per atom)", "Fixed settings of the potentials' relaxations of a crystal and its competing phases, unless a run says otherwise: BFGS moves the atoms and the cell together, in steps of up to 0.15 Å, until the forces are under 0.003 eV/Å or ten energies in a row lie within 0.04 meV per atom. It stops after 300 steps, or fewer in a cell of over 20 atoms, and has then settled only if its energy moved by under 2 meV per atom in the last fifth of those steps."], "caution": "Some of these results are doubtful; see the notes after them.", "values": {"volume_in_a_learned_potential_at_its_own_relaxed_structure_in_Å³_per_atom": 11.72, "formation_energy_in_a_learned_potential_at_its_own_relaxed_structures_in_eV_per_atom": -0.136, "energy_above_competing_phases_in_a_learned_potential_at_its_own_relaxed_structures_in_meV_per_atom": 62}, "structure": {"cell": {"a": 5.728}, "sites": [["Fe", "4a", 0, 0, 0], ["Fe", "4c", 0.25, 0.25, 0.25], ["Co", "4b", 0.5, 0.5, 0.5], ["Ga", "4d", 0.75, 0.75, 0.75]], "relaxed_in": "r²SCAN", "starting_structure": "a calculated one from the Materials Project"}, "notes_on_the_results": {"notes": ["Learned potentials relaxed the crystal again, with its symmetry kept, so the structure and all values here come from their relaxations and not from DFT's. They give no moments and no gap. This is PET-OMATPES's structure.", "Relaxed Fe₂CoGa: space group F-43m, 4 atoms in the primitive cell, 11.72 Å³ per atom, 8.52 g/cm³", "{\"group\": \"F-43m\", \"cell\": {\"a\": 5.723}, \"sites\": [[\"Fe\", \"4a\", 0, 0, 0], [\"Fe\", \"4c\", 0.25, 0.25, 0.25], [\"Co\", \"4b\", 0.5, 0.5, 0.5], [\"Ga\", \"4d\", 0.75, 0.75, 0.75]]}", "Neighbours: Fe1 has 4 Fe at 2.48 Å, 4 Ga at 2.48 Å and 6 Co at 2.86 Å. Fe2 has 4 Co at 2.48 Å, 4 Fe at 2.48 Å and 6 Ga at 2.86 Å. Co has 10 Fe (4 at 2.48 and 6 at 2.86 Å) and 4 Ga at 2.48 Å. Ga has 10 Fe (4 at 2.48 and 6 at 2.86 Å) and 4 Co at 2.48 Å.", "PET-OMATPES | r²SCAN | F-43m | 11.72 | −0.136 | 62", "PET-OMat | PBE | F-43m | 11.57 | −0.142 | 31", "MACE-MPA-0 | PBE | F-43m | 12.01 | −0.161 | 2", "Each potential's energies are on its own scale. It relaxed the elements too, and the listed phases that were likeliest to compete: 16 compounds of other formulas. In PET-OMATPES the energy above these competing phases is 62 meV per atom, which is the height above the mixture.", "PET-MAD is left out, since it learned from calculations without spin. Given the above, the following numbers count as no result, and can be far off. PET-MAD gave a volume of 10.78 Å³ per atom, a formation energy of −0.161 eV per atom and a height of 100 meV per atom above the lowest mixture.", "In PET-OMATPES, PET-OMat and MACE-MPA-0, the lowest mixture is 50% Co₂FeGa (from the Materials Project, space group Fm-3m) and 50% Fe₃Ga (from the Materials Project, space group Pm-3m), by atoms. In PET-MAD, it is 42% Fe₄Co₃ (from Alexandria, space group I4/mmm), 37% Fe₇Ga₃ (from OQMD, space group C2/m) and 21% CoGa₂ (structure by analogy, space group P4/mmm), by atoms.", "In our tests against r²SCAN, PET-OMATPES's formation energies were typically 0.1 eV too high for each Fe (with a scatter of 0.15) and 0.1 eV too low for each Co (with a scatter of 0.1).", "Relaxing the crystal took 2 steps in PET-OMATPES (from PET-OMat's result), 2 steps in PET-OMat and 3 steps in MACE-MPA-0."], "on_the_method": {"caveats": ["In our tests against r²SCAN, PET-OMATPES's formation energies were typically 0.1 eV too high for each Fe (with a scatter of 0.15) and 0.1 eV too low for each Co (with a scatter of 0.1)."]}}, "run_times": {"this_calculation": ["The learned potentials MACE-MPA-0, PET-MAD, PET-OMat and PET-OMATPES, relaxation in each, 22 runs: from 13 s (4 atoms) to 51 s (21 atoms) on 4 vCPUs, summing to 10 min."]}}